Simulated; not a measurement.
{"formula": "ScGa7N8", "space_group": "Cm", "property": "core-level shift in X-ray photoemission", "of": {"line": "N 1s", "reference": "TiN, in space group 225"}, "method": {"name": "r²SCAN without spin–orbit coupling, with a core electron taken out of one atom in a supercell of 64 atoms, and the valence electrons relaxed (ΔSCF). Our own script subtracts the reference crystal's result", "program": "VASP 6.6.1, with our DFT code and pydefect 0.10.1 for a charged supercell's images", "known_error": "In our tests on 31 lines of mostly covalent crystals with a gap and no oxygen or halogen, it missed the measured shifts by 0.3 eV on average, usually too high, and by about 0.9 in diamond, AlN and ZnS, while in ionic oxides most shifts were about 1 eV too high."}, "notes": ["The hole leaves the supercell charged. The screening part includes a correction of +0.41 eV for its periodic images, with the electrons' permittivity of 5.6 to 5.7 that our DFT code gives in r²SCAN.", "Counted from the valence band's top, as the known error's measurements of such crystals are too, a shift tells as much of that top as of the atom's charge. Counted from the Fermi level, as most spectra are, the line would lie higher by up to that top's real distance from the conduction band. The top is r²SCAN's, whose error differs between kinds of state, so a small shift between two crystals with unlike tops may be the functional's.", "The sites of N are numbered as the structure lists them, and a value without a site is the mean over its atoms.", "A positive shift is a higher binding energy than the reference's. The initial-state part is from the level's depth in the ground state, and the screening part is positive where the hole is screened less well than in the reference. Satellites, vibrations and surfaces are left out.", "The level's depth is from the crystal's own cell, and the screening part from two runs of the supercell with the same settings, with the hole and without. There the hole's atom is a species of its own, and the others may have softer PAW files.", "The reference was calculated at its measured structure.", "The remaining notes are on the crystal's structure and ground state.", "The gap in r²SCAN is typically 20 to 30% too narrow, by our tests."], "structure": {"cell": {"a": 10.434, "b": 6.445, "c": 7.64, "beta": 133}, "sites": [["Sc", "2a", 0, 0, 0], ["Ga", "2a", 0.0884, 0, 0.6671], ["Ga", "2a", 0.504, 0, 0.0043], ["Ga", "2a", 0.5812, 0, 0.6645], ["Ga", "4b", 0.2518, 0.2526, 0.5012], ["Ga", "4b", 0.338, 0.248, 0.1709], ["N", "2a", 0.1984, 0, 0.9997], ["N", "2a", 0.2771, 0, 0.6679], ["N", "2a", 0.6937, 0, 0.0023], ["N", "2a", 0.7623, 0, 0.6538], ["N", "4b", 0.027, 0.2599, 0.1763], ["N", "4b", 0.4406, 0.2518, 0.5021]], "relaxed_in": "r²SCAN", "starting_structure": "an ordered model of a disordered alloy, made by putting other elements into a structure from the Materials Project or the Crystallography Open Database and relaxing it with the learned potential PET-OMat"}, "values": {"binding_energy_from_the_valence_band_top_eV": 395.21, "binding_energy_shift_eV": -1.96, "initial_state_part_eV": -2.78, "screening_part_eV": 0.82, "binding_energy_from_the_valence_band_top_by_site_eV": {"N1": 395.06, "N2": 395.43, "N3": 395.44, "N4": 394.96, "N5": 394.97, "N6": 395.43}, "binding_energy_shift_by_site_eV": {"N1": -2.11, "N2": -1.74, "N3": -1.73, "N4": -2.21, "N5": -2.2, "N6": -1.74}, "initial_state_part_by_site_eV": {"N1": -2.97, "N2": -2.5, "N3": -2.47, "N4": -3.09, "N5": -3.07, "N6": -2.53}, "screening_part_by_site_eV": {"N1": 0.86, "N2": 0.76, "N3": 0.74, "N4": 0.88, "N5": 0.87, "N6": 0.79}, "counted_from": "the valence band's top", "reference_counted_from": "the Fermi level"}, "ground_state": {"method": "r²SCAN", "program": "our DFT code", "energy_above_hull_meV_per_atom": 71, "magnetic_order": "none"}, "run_times": {"this_property": ["Our DFT code, r²SCAN DFPT permittivity and Born charges with their ground state (16 atoms, 100 k-points, further k-points of its own for the field's response): 40 s on 16 vCPUs (AMD EPYC).", "pydefect, image-charge correction: 2 s on 4 vCPUs (Intel Xeon).", "Its runs, timed or not, include those on its reference."]}}